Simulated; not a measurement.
{"formula": "Sc6PtAg5", "space_group": "Immm", "property": "optical response and colour of a metal", "method": {"name": "r²SCAN", "program": "dft", "known_error": "In our tests on 21 metals, its reflectance near 633 nm missed the measured one by 4 percentage points in the median, but by 19 to 28 in copper, TiN and AuAl₂, and in an earlier test by 38 in VN."}, "notes": ["The spectrum is that of independent particles, without local fields or spin–orbit coupling. The free electrons' damping isn't calculated, but taken as 0.1 eV. The transitions between bands are smeared by 0.1 eV, and their lifetimes, which would smooth peaks and dips, are left out.", "A reflectance is a flat surface's at normal incidence, and the colour is that of its mirror reflection in daylight. They and ε are means over polarisations. The film is free-standing and has that mean ε, and the sunlight is AM1.5G. The sphere is far smaller than the wavelength, and a value for a range is a mean over photon energy.", "r²SCAN puts the filled d bands of Ag too high, so any transitions from them begin too low, in a true metal by some tenths of an eV.", "The lowest plasmon is taken as the first energy at which ε₁ rises through zero with an ε₂ under 2, or under 5 if that zero is sharp. The strongest peak of energy loss can lie far higher. Over 8 eV ε₁ often grazes zero, so the plasmon can be many eV wide, and another zero could have counted. Its energy hasn't been tested against measurement."], "values": {"unscreened_plasma_energy_of_free_electrons_eV": 4.17, "least_unscreened_plasma_energy_over_polarisations_eV": 3.65, "polarisation_of_plasmon_and_onset": "along b", "lowest_plasmon_eV": 11.32, "interband_onset_eV": null, "reflectance_percent": {"450 nm": 34, "550 nm": 34, "633 nm": 50, "650 nm": 52}, "permittivity_at_633_nm": {"ε1": -3.4, "ε2": 6.6}, "interband_ε2": {"0.5 eV": 81, "0.75 eV": 25, "1 eV": 13, "1.25 eV": 8.5, "1.5 eV": 8.4, "2 eV": 6.3, "3 eV": 7.7, "5 eV": 6.7}, "plasmonic_quality_−ε1/ε2_at_633_nm": 0.51, "colour_CIELAB": {"L*": 67, "a*": 12, "b*": 5, "C*": 13}, "sunlight_absorbed_by_an_opaque_piece_percent": 40, "daylight_through_a_10_nm_film_percent": 54, "width_of_hyperbolic_range_eV": 0.0, "absorption_of_a_small_sphere_in_water_um2_per_um3": {"400 to 700 nm": 28, "700 to 1350 nm": 8.9}, "mean_interband_ε2_from_800_to_2500_nm": 20}, "structure": {"cell": {"a": 4.782, "b": 6.819, "c": 14.333}, "sites": [["Sc", "4g", 0, 0.237, 0], ["Sc", "8l", 0, 0.2572, 0.3388], ["Pt", "2b", 0, 0.5, 0.5], ["Ag", "2c", 0.5, 0.5, 0], ["Ag", "4i", 0, 0, 0.1762], ["Ag", "4j", 0.5, 0, 0.3346]], "relaxed_in": "r²SCAN", "starting_structure": "a calculated one from the Alexandria database"}, "ground_state": {"method": "r²SCAN", "program": "dft", "energy_above_hull_meV_per_atom": 11, "magnetic_order": "none"}, "notes_on_the_results": {"notes": ["The free electrons' plasma energy is 4.17 eV (4.1 along a, 4.7 along b and 3.7 along c). The plasmon is given for light polarised along b, where the crystal conducts best. That polarisation's ε₁ first rises through zero at 2.25 eV, but with an ε₂ of 5.9 that is too damped to count as a plasmon. The lowest zero that is sharp, or has little loss, is the plasmon at 11.32 eV.", "Up to 8 eV, the mean ε₂ of the transitions between bands has local peaks of 7.8 at 2.9 eV and 12 at 6.4 eV. For light polarised along b, the ε₂ of the transitions between bands is already over 1 at 0.3 eV, the lowest energy that is looked at, so no onset is given. A clear window, in which it stays under 1 just above the plasmon, is looked for only where the plasmon lies under 5 eV.", "Between 0.5 and 5 eV, a small sphere of it in water absorbs with its most prominent peak at 2.09 eV, where its cross-section for each volume is 34 μm² per μm³ and ε is −2.2 + 6.1i for the polarisation that absorbs most. The sphere's plasmon needs ε₁ near −3.5 and a small ε₂."]}, "run_times": {"this_property": ["r²SCAN single point with independent-particle optics (12 atoms, 243 k-points, 195 bands, k·p interpolation between the k-points): 2.9 min on 4 vCPUs (AMD EPYC)."]}}